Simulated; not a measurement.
{"formula": "Mn15Si26", "space_group": "I-42d", "property": "relaxed structure and ground state", "method": {"name": "BEEF-vdW", "program": "VASP 6.6.1", "in_general": "The crystal is relaxed with density functional theory in VASP, a plane-wave PAW code, using BEEF-vdW, a nonlocal van der Waals functional that was trained on molecules, solids and surfaces, with spin. DFT starts from a learned potential's guess (PET-MAD or PET-OMat) where that lies near the starting structure, and from the starting structure too where the guess goes far. A few collinear magnetic orders are tried wherever a moment survives, and the relaxation keeps the starting symmetry unless such an order lowers it. All this is at 0 K, for perfectly ordered crystals, without zero-point energy, spin–orbit coupling or a Hubbard U. VASP gives the energies, forces and stresses, and our own optimiser moves the atoms and the cell, with the stress corrected for the finite cutoff."}, "structure": {"cell": {"a": 5.485, "c": 64.946}, "sites": [["Mn", "4a", 0, 0, 0], ["Mn", "8c", 0, 0, 0.0663], ["Mn", "8c", 0, 0, 0.1336], ["Mn", "8c", 0, 0, 0.1989], ["Mn", "8c", 0, 0, 0.2673], ["Mn", "8c", 0, 0, 0.3319], ["Mn", "8c", 0, 0, 0.4011], ["Mn", "8c", 0, 0, 0.4652], ["Si", "8d", 0.3475, 0.25, 0.125], ["Si", "16e", 0.1543, 0.6959, 0.2197], ["Si", "16e", 0.1527, 0.2103, 0.8956], ["Si", "16e", 0.1523, 0.7286, 0.4895], ["Si", "16e", 0.1629, 0.168, 0.433], ["Si", "16e", 0.1564, 0.1842, 0.1647], ["Si", "16e", 0.1592, 0.6751, 0.9511]], "relaxed_in": "BEEF-vdW", "starting_structure": "a measured one from the Crystallography Open Database", "before_relaxation": {"space_group": "I-42d", "cell": {"a": 5.531, "c": 65.311}, "sites": [["Mn", "4a", 0, 0, 0], ["Mn", "8c", 0, 0, 0.0653], ["Mn", "8c", 0, 0, 0.133], ["Mn", "8c", 0, 0, 0.1996], ["Mn", "8c", 0, 0, 0.2669], ["Mn", "8c", 0, 0, 0.3326], ["Mn", "8c", 0, 0, 0.4013], ["Mn", "8c", 0, 0, 0.4644], ["Si", "8d", 0.3479, 0.25, 0.125], ["Si", "16e", 0.1485, 0.6811, 0.2189], ["Si", "16e", 0.1523, 0.2256, 0.8937], ["Si", "16e", 0.1555, 0.7161, 0.4881], ["Si", "16e", 0.1566, 0.1657, 0.432], ["Si", "16e", 0.1591, 0.1878, 0.1652], ["Si", "16e", 0.1642, 0.6833, 0.952]]}}, "values": {"volume_Å3_per_atom": 11.92, "density_g_per_cm3": 5.28, "formation_energy_eV_per_atom": -0.391, "band_gap_eV": 0.0, "magnetic_order": "ferromagnetic", "net_spin_moment_μB_per_formula_unit": 0.69, "largest_atomic_spin_moment_μB": 0.16}, "measured": ["The calculation began from the structure of COD 2310427 (Knott et al., Acta Crystallographica, 1967)."], "notes_on_the_results": {"notes": ["Relaxed Mn₁₅Si₂₆: space group I-42d, 82 atoms in the primitive cell, 11.92 Å³ per atom, 5.28 g/cm³", "Neighbours: Mn1, Mn3, Mn5, Mn7 and Mn8 have 8 Si at 2.29 to 2.54 Å and 4 Mn at 2.94 to 2.97 Å. Mn2 has 10 Si (4 at 2.28 to 2.29 and 6 at 2.60 to 2.86 Å) and 4 Mn (2 at 2.91 and 2 at 2.92 Å). Mn4 has 8 Si (2 at 2.28, 2 at 2.31 and 4 at 2.59 Å) and 4 Mn (2 at 2.91 and 2 at 2.94 Å). Mn6 has 8 Si at 2.28 to 2.57 Å and 4 Mn (2 at 2.92 and 2 at 2.96 Å). Si1 has 4 Mn (2 at 2.33 and 2 at 2.41 Å) and 2 Si at 2.69 Å. Si2 and Si6 have 5 Mn at 2.29 to 2.70 Å and 4 Si at 2.44 to 2.74 Å. Si3 has 5 Mn (4 at 2.32 to 2.51 and 1 at 2.86 Å) and 7 Si at 2.53 to 2.89 Å. Si4 has 4 Mn at 2.32 to 2.46 Å and 6 Si at 2.60 to 2.86 Å. Si5 and Si7 have 5 Mn at 2.28 to 2.60 Å and 5 Si at 2.43 to 2.75 Å.", "DFT ends in this structure both from the starting structure and from a learned potential's guess.", "Formation energy: −0.391 eV per atom, from α-Mn (space group I-43m, taken as ferrimagnetic, unlike the real metal) and Si (space group Fd-3m).", "Magnetism: undecided, since a doubled cell would be over our limit of 80 atoms, and so spins that are one cell apart couldn't be opposed, as in Mn–Mn pairs at 5.49 Å. The results here are for the lowest order that was found without doubling the cell, which is ferromagnetic, with a net moment of 0.69 μB per formula unit (μ₀M = 0.016 T). There too, the lowest states are too close to rank with confidence. The moments within atomic spheres, whose radii are about 0.4 of each atom's shortest bond and so grow with it, are Mn2 0.16, Mn4 0.12, Mn6 0.08, Mn8 0.04 μB. DFT often gives a metal weak moments that the real one lacks, so these may not be real.", "No state is clearly lower than this one, of those found from ten collinear starts (one more did not converge). On the structure relaxed from parallel spins, rougher runs with fewer k-points give the states these energies in meV per magnetic atom: parallel (0.1 μB on Mn), 0; no moments, +1.3. With the full k-points, and relaxed only where that promised a gain, the best other state lies 1.2 meV per magnetic atom higher. One rougher run, whose opposed spins are slight within the atomic spheres, ended 0.6 meV per magnetic atom above parallel spins, and isn't counted among the other states. The atoms that count as magnetic here are 2/5 of the Mn.", "Band gap (BEEF-vdW): none, so it is a metal. Its Fermi level lies about 0.1 eV below a gap of about 0.7 eV, with 2 holes between them for every 82 atoms. The density of states at the Fermi level, averaged over about 0.1 eV, is 0.42 per eV per atom. Its spin polarisation is 56%, in favour of the minority spin. It is on the verge of being a half-metal, and isn't counted as one: the majority spin has a gap of 0.87 eV, with the Fermi level within 0.05 eV of its lower edge."]}, "run_times": {"this_calculation": ["The learned potential PET-OMat, first guess at the structure, which DFT may not use (82 atoms): 13 s on 4 vCPUs (AMD EPYC).", "VASP, BEEF-vdW single point, 15 runs (82 atoms): from 24 min (49 k-points, light settings) to 7.6 h (49 k-points, spin-polarised, light settings) on 32 vCPUs, summing to 27 h.", "The learned potential PET-OMat, finite-difference Hessian to precondition DFT's relaxation, 4 runs (82 atoms): 16 to 45 s each on 4 vCPUs, summing to 1.9 min.", "VASP, BEEF-vdW relaxation, 3 runs (82 atoms, spin-polarised): from 4.0 h (25 k-points, 5 steps) to 4.3 h (49 k-points, 4 steps) on 32 vCPUs, summing to 12 h.", "VASP, BEEF-vdW single point, unfinished (82 atoms, 49 k-points, spin-polarised, light settings): 10 h on 32 vCPUs (AMD EPYC).", "VASP, BEEF-vdW relaxation, unfinished (82 atoms, 49 k-points, spin-polarised): 10 h on 32 vCPUs (AMD EPYC).", "VASP, BEEF-vdW single point with band energies (82 atoms, 81 k-points, bands at 53 k-points, spin-polarised): 5.3 h on 32 vCPUs (AMD EPYC).", "Together these used 2079 vCPU-hours."]}}